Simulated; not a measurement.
{"formula": "CsH2PO4", "space_group": "P2_1/m", "property": "relaxed structure and ground state", "method": {"name": "revPBE", "program": "dft", "in_general": "The crystal is relaxed with density functional theory in a plane-wave PAW code, using revPBE, a GGA functional, with spin. DFT starts from a learned potential's guess (PET-MAD or PET-OMat) where that lies near the starting structure, and from the starting structure too where the guess goes far. A few collinear magnetic orders are tried wherever a moment survives, and the relaxation keeps the starting symmetry unless such an order lowers it. All this is at 0 K, for perfectly ordered crystals, without zero-point energy, spin–orbit coupling, a Hubbard U or long-range dispersion forces.", "caveats": ["In the real crystal, the H of each of the shortest hydrogen bonds lies in one of two places at random. Here it lies midway between them."]}, "structure": {"cell": {"a": 5.066, "b": 6.669, "c": 8.331, "beta": 109.27}, "sites": [["Cs", "2e", 0.4408, 0.25, 0.7286], ["H", "2a", 0, 0, 0], ["H", "2e", 0.6847, 0.25, 0.3309], ["P", "2e", 0.0344, 0.25, 0.2216], ["O", "2e", 0.3487, 0.25, 0.3114], ["O", "2e", 0.8947, 0.25, 0.37], ["O", "4f", 0.0797, 0.5566, 0.8857]], "relaxed_in": "revPBE", "starting_structure": "a calculated one from the Materials Project", "before_relaxation": {"space_group": "P2_1/m", "cell": {"a": 4.949, "b": 6.589, "c": 8.039, "beta": 107.82}, "sites": [["Cs", "2e", 0.4494, 0.25, 0.7318], ["H", "2a", 0, 0, 0], ["H", "2e", 0.6723, 0.25, 0.345], ["P", "2e", 0.0316, 0.25, 0.2298], ["O", "2e", 0.3501, 0.25, 0.318], ["O", "2e", 0.8885, 0.25, 0.3828], ["O", "4f", 0.0796, 0.5555, 0.8802]]}}, "values": {"volume_Å3_per_atom": 16.61, "density_g_per_cm3": 2.87, "formation_energy_eV_per_atom": -1.705, "band_gap_eV": 5.04, "least_direct_gap_eV": 5.13, "magnetic_order": "none"}, "measured": ["Measured at an unlisted temperature, in space group P2_1: a = 4.883 Å, b = 6.372 Å, c = 7.906 Å and β = 107.73° (Itoh et al., Journal of the Physical Society of Japan 52, 2626, 1983; COD 1535907). That crystal had deuterium in place of hydrogen. The relaxed volume is 13.4% larger. The relaxed crystal is more symmetric than the measured one: its cell's shape differs by strains of up to 1.8%, and its atoms are displaced by up to 0.25 Å."], "notes_on_the_results": {"notes": ["Relaxed CsH₂PO₄: space group P2_1/m, 16 atoms in the primitive cell, 16.61 Å³ per atom, 2.87 g/cm³", "Neighbours: Cs has 12 O at 3.29 to 3.71 Å [1 more O at 4.33 Å]. H1 has 2 O at 1.21 Å (180° apart). H2 has 1 O at 1.00 Å, and faces 1 O at 1.66 Å (O–H···O 167°). P has 4 O (1 at 1.52, 2 at 1.57 and 1 at 1.62 Å). O1 has 1 P at 1.52 Å and 3 Cs (1 at 3.35 and 2 at 3.55 Å). O2 has 1 H at 1.00 Å, 1 P at 1.62 Å and 3 Cs (1 at 3.34 and 2 at 3.71 Å). O3 has 1 H at 1.21 Å, 1 P at 1.57 Å and 3 Cs (1 at 3.29, 1 at 3.57 and 1 at 3.68 Å). The shortest Cs–P distance is 4.04 Å.", "Formation energy: −1.705 eV per atom, from bcc Cs (space group Im-3m), H₂ molecules, black P (space group Cmce; measured enthalpies start from red P or else from white P, which lies higher) and O₂ molecules.", "Magnetism: no moments survive from a start with parallel spins.", "Band gap (revPBE): 5.04 eV, indirect, from the zone-boundary point k = (0.5, 0, 0) to Γ. The least direct gap is 5.13 eV, at Γ. Here k is in the reciprocal axes of the conventional cell."]}, "run_times": {"this_calculation": ["The learned potential PET-MAD, first guess at the structure, which DFT may not use (16 atoms): 13 s on 4 vCPUs (Intel Xeon).", "revPBE single point, 2 runs (16 atoms): 6 s (40 k-points, spin-polarised) and 9 s (144 k-points) on 4 vCPUs (AMD EPYC).", "revPBE relaxation (16 atoms, 40 k-points, 10 steps): 12 s on 4 vCPUs (AMD EPYC).", "revPBE single point with band energies (16 atoms, 36 k-points, bands at 99 k-points): 7 s on 16 vCPUs (AMD EPYC).", "revPBE single point with band energies, 2 runs (16 atoms, 36 k-points): 5 s (bands at 20 k-points) and 5 s (bands at 10 k-points) on 4 vCPUs (AMD EPYC).", "Together these used 5.2 vCPU-minutes."]}}